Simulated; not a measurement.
{"formula": "LiCrGe2O6", "space_group": "C2/c", "property": "orbital make-up of the electronic states", "method": {"name": "r²SCAN+U (U = 1 eV on Cr), with Löwdin's projections of the states", "program": "our DFT code", "known_error": "In our tests on eleven compounds of Cr to Ni, VASP's U, which acts on other orbitals than our DFT code's, gave the d states 1 to 9 points more of the valence edge, in one made the lowest empty state another band's, and moved the d states' centre up by up to 0.4 eV and the anion's p down by up to 0.6 in the five where those were compared, while another choice of orbitals often changes a share by 10 to 60% of itself."}, "notes": ["Our DFT code projects the states on free atoms' orbitals, made orthogonal by Löwdin's method, and our own script averages over energy, so counts and shares are approximate.", "A shell's centre is the mean energy of the middle 80% of its filled states, over all its element's atoms, and its marks are the means around their 10% and 90% points. Its count includes its share of the bonds, so a formally empty shell has one too.", "What a shell has below the lowest energy that is counted, as in the 2s bands of N, O and F, is left out, so its count can be short.", "Energies are from the valence-band top, and states are counted down to −12 eV, or −17 for Ge 4s. A shell may have gaps between its marks, so its centre is a mean and needn't be a level. Weight in a distant band can pull a mark far out, and the centre too.", "The U lowers the filled states of the shell that it acts on and raises the empty ones, so these figures depend on its size.", "The shares of the highest filled and the lowest empty state are means over any states that are degenerate with them. Those within 0.3 eV can differ, since a flatter band nearby can outweigh that state.", "The rest of the states lies in shells that aren't named, such as most elements' outer s, or in no orbital, as between the atoms. Most metals' empty p shells aren't projected on, so their neighbours' counts and shares take in part of that weight.", "The remaining notes are on the crystal's structure and ground state.", "A real form can lie above another if it is made at high pressure or temperature. DFT can also misrank two forms, as r²SCAN puts rutile above anatase, and hcp Co above bcc.", "In our tests on oxides, the gap in r²SCAN with a U missed measured ones by 0.5 eV on average, and was about as often too wide as too narrow.", "r²SCAN+U can choose the wrong magnetic order, or give one to a crystal that really has none."], "caution": "The crystal's structure or ground state is in some doubt; see the notes after the results.", "values": {"filled_shells": {"Cr 3d": {"electrons_per_atom": 4.0, "centre_eV": -2.11, "lower_mark_eV": -5.4, "upper_mark_eV": -0.2}, "Ge 4s": {"electrons_per_atom": 0.5, "centre_eV": -8.25, "lower_mark_eV": -9.4, "upper_mark_eV": -5.4}, "Ge 4p": {"electrons_per_atom": 1.0, "centre_eV": -5.13, "lower_mark_eV": -6.7, "upper_mark_eV": -2.7}, "O 2p": {"electrons_per_atom": 5.1, "centre_eV": -3.43, "lower_mark_eV": -6.6, "upper_mark_eV": -1.4}}, "shares_within_0.3_eV_of_the_valence_band_top_percent": {"Cr 3d": 54, "O 2p": 40, "Ge 4p": 1, "the rest": 4}, "shares_within_0.3_eV_of_the_conduction_band_bottom_percent": {"Cr 3d": 68, "O 2p": 12, "Ge 4s": 3, "Ge 4p": 3, "the rest": 14}, "shares_of_the_highest_filled_state_percent": {"Cr 3d": 53, "O 2p": 41, "Ge 4s": 1, "Ge 4p": 1, "the rest": 4}, "shares_of_the_lowest_empty_state_percent": {"Cr 3d": 70, "O 2p": 9, "Ge 4p": 3, "Ge 4s": 3, "the rest": 15}, "other_spins_edge_below_the_valence_band_top_eV": 1.08, "other_spins_edge_above_the_conduction_band_bottom_eV": 0.42, "top_and_bottom_have_opposite_spins": false}, "structure": {"cell": {"a": 10.106, "b": 8.607, "c": 5.497, "beta": 111.09}, "sites": [["Li", "4e", 0, 0.2251, 0.25], ["Cr", "4e", 0, 0.5859, 0.25], ["Ge", "8f", 0.2092, 0.0953, 0.7497], ["O", "8f", 0.1039, 0.4094, 0.1415], ["O", "8f", 0.138, 0.0282, 0.4248], ["O", "8f", 0.1414, 0.2802, 0.7077]], "relaxed_in": "r²SCAN+U (U = 1 eV on Cr)", "starting_structure": "a calculated one from the Materials Project"}, "ground_state": {"method": "r²SCAN+U", "program": "our DFT code", "energy_above_hull_meV_per_atom": 43, "magnetic_order": "ferromagnetic", "kind_of_order_is_decided_in_this_method": false}, "notes_on_the_results": {"notes": ["The remaining notes are on the crystal's structure and ground state.", "Another structure of this formula, a measured one (COD 2016855) in space group P2_1/c, lies 14 meV per atom below the crystal.", "The magnetic order is undecided, since the lowest states are too close to rank with confidence.", "The gap depends on the order: in r²SCAN+U and on the same k-points, another state, with opposed spins and no net moment, has a gap that is 0.12 eV wider."]}, "run_times": {"this_property": ["Our DFT code, r²SCAN+U single point with density of states (20 atoms, 80 k-points, 891-point k-mesh for the density of states, spin-polarised): 73 s on 16 vCPUs (AMD EPYC)."]}}